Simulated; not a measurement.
{"material": "amorphous SiO₂/largely crystalline HfO₂ with an oxide layer of 75% P and 25% Ga", "family": "dipole layers between amorphous silica and largely crystalline hafnia", "design": {"dopant": "P", "codopant": "Ga", "share": 25}, "added_cations_1e14_per_cm2": {"Ga": 1.81, "P": 5.44}, "method": "Learned potentials made this structure. NEP89 quenched the two films, and PET-MAD relaxed them, and then, with every mass set to 25 u, melted the middle of the stack at 5000 K, held it at 3200 K for 4.5 ps, cooled it to 1400 K in 9 ps and then to 100 K, and relaxed it. r²SCAN at 500 eV (PAW, Γ point, dipole correction) then relaxed it for up to 12 steps, towards 0.12 eV/Å. Atoms tagged 0 stayed where the potentials put them, and those tagged 2 moved as one body. The undoped stacks' and crystalline oxides' values were calculated beforehand in the DFT code, with the same PAW files. A threshold shift is the vacuum step of a blank, which is the same stack with a layer of HfO₂, less this stack's. In trials with P alone, no chain of bonds joined the silica to the hafnia in 3 of 16 cells. The shift of such a cell is that of two separate faces with the oxide between them, and not of a bonded gate stack.", "check_against_measurements": "This method missed its check: for six elements, differences between mean shifts were 0.32 V off, where 0.25 was allowed and predicting no change gives 0.44. That supports a large change's direction, and not its size. The other quantities are unchecked. No measured shift was compared for Ga. No measured shift was compared for P.", "limits": "There is no silicon channel, gate metal or fixed charge, and the layer was put at the interface by hand. The potentials have no explicit long-range electrostatics. PET-MAD's energies favour large dipoles more than r²SCAN's do, so it probably exaggerates differences between layers. The slab's free faces can set its gap. The melt's height is fixed by an assumed volume for each oxide, which the added thickness mostly repeats.", "note": "This is one small glass. Its step scatters from glass to glass by 0.6 to 1.2 V, depending on the layer, so only the mean of many is a prediction. A state's shares are as the DFT code divides it among the atoms, and another division would give other shares.", "zero_of_the_shifts": "The blank only adds HfO₂ to HfO₂, which should shift nothing, yet its vacuum step lies 0.26 ± 0.05 V from that of the stack with no layer, for an unknown cause. So the zero of these shifts is unsure by about that much, and those from the blank were mostly more negative than the measured ones.", "threshold_shift_of_all_cells_V": {"mean": -0.287, "standard_error": 0.1, "cells": 124, "mean_from_the_stack_with_no_layer": -0.021}, "r2SCAN": {"vacuum_step_hafnia_less_silica_eV": -1.642, "slab_gap_eV": 4.0, "highest_filled_state_shares": {"O": 0.93, "Si": 0.0, "Hf": 0.06, "Ga": 0.0, "P": 0.0}, "lowest_empty_state_shares": {"O": 0.38, "Si": 0.0, "Hf": 0.61, "Ga": 0.0, "P": 0.0}, "threshold_shift_V": 0.118, "largest_force_left_eV_per_angstrom": 0.115, "dopants": {"Ga": {"effective_coordination_number": 4.04, "oxygen_bond_angstrom": 1.85, "share_of_its_oxygens_on_Si": 0.12, "share_of_its_oxygens_on_Hf": 0.5}, "P": {"effective_coordination_number": 3.96, "oxygen_bond_angstrom": 1.537, "share_of_its_oxygens_on_Si": 0.0, "share_of_its_oxygens_on_Hf": 0.79}}, "Si_O_Si_bridges": 47, "oxygens_on_one_Si": 2, "O_O_bonds": 0}, "structure_from_the_learned_potentials": {"cell_angstrom": [10.5, 10.5, 30.0], "elements": "O Si Si O O O Si O O O O Si O Si Si O Si Si O O O Si Si O O O O O O O O O Si O O O Si Si O O O Si O O O O Si O Si O Si O O O O Si O O Si Si O O Si Si O O Si O Si O O O Hf O O Hf O O Hf O O O Hf Hf Hf O O Hf O O Hf O O Hf O O O Hf O O O O O O Hf Hf O O O O O O O O O O O Hf Hf O O O O O O Hf Hf O O Hf O O Hf Hf Hf O O O O Hf O Hf Hf Hf O O O O O O O Ga P O O O O P O P O O O P P O P O Ga O", "tags": "11011110011110101111101110110111100101000000001100000110011111001001000012212211222112212211122211111112211121121222122111212212221122222111122111111111111111111111111111", "positions_angstrom": [[1.596, 2.644, 9.696], [1.542, 7.863, 9.48], [0.545, 3.571, 8.862], [0.622, 2.543, 12.15], [10.38, 4.579, 9.967], [8.425, 2.882, 11.934], [4.948, 2.665, 11.563], [4.433, 6.752, 5.275], [5.133, 9.379, 5.771], [8.536, 9.636, 10.594], [4.855, 5.481, 9.518], [9.744, 5.939, 10.588], [9.178, 0.603, 12.684], [8.955, 9.348, 6.911], [5.4, 10.263, 12.053], [5.259, 4.156, 5.331], [0.161, 8.266, 13.66], [8.407, 9.741, 12.218], [2.276, 8.917, 10.444], [5.164, 2.172, 9.998], [8.124, 5.801, 18.76], [8.358, 6.497, 8.165], [2.49, 9.636, 11.876], [6.03, 3.846, 11.987], [3.357, 3.063, 11.67], [4.256, 7.725, 7.712], [8.666, 5.389, 11.754], [0.404, 7.14, 10.487], [6.817, 6.023, 8.088], [5.255, 1.336, 12.47], [9.242, 8.556, 12.926], [6.822, 9.698, 12.651], [5.857, 0.826, 9.37], [9.848, 2.943, 7.887], [9.446, 10.3, 8.125], [4.024, 9.464, 12.455], [4.066, 5.213, 5.709], [1.98, 2.265, 11.252], [5.896, 3.523, 7.741], [5.955, 1.586, 5.816], [10.474, 4.151, 5.598], [6.244, 3.152, 6.195], [1.408, 8.662, 7.948], [2.59, 8.597, 5.708], [10.284, 9.016, 5.986], [8.441, 7.936, 7.485], [7.581, 4.152, 11.427], [9.821, 1.362, 10.264], [6.064, 0.06, 6.429], [7.864, 3.404, 6.008], [1.165, 8.214, 6.415], [2.559, 4.74, 5.261], [1.379, 4.453, 7.764], [7.442, 1.12, 9.253], [1.412, 9.03, 12.946], [1.242, 4.994, 6.213], [0.971, 6.608, 6.244], [2.495, 6.579, 9.258], [9.671, 1.882, 11.809], [8.824, 0.332, 9.514], [5.525, 10.152, 10.437], [7.267, 4.203, 9.838], [9.262, 3.897, 6.673], [3.867, 6.323, 8.502], [2.284, 0.699, 11.527], [5.434, 0.229, 7.929], [4.122, 8.143, 6.114], [8.678, 6.704, 9.681], [6.134, 4.733, 8.802], [9.126, 5.378, 7.315], [7.634, 10.082, 6.272], [3.843, 5.244, 7.308], [7.144, 2.36, 19.355], [5.605, 7.704, 22.922], [5.604, 10.428, 22.729], [2.623, 4.062, 16.6], [9.104, 7.704, 22.921], [7.356, 5.218, 24.684], [2.435, 10.142, 20.61], [7.361, 6.284, 21.127], [9.107, 10.427, 22.729], [0.354, 2.777, 24.734], [9.105, 3.925, 24.31], [5.604, 5.347, 20.588], [0.482, 2.398, 19.344], [3.854, 5.219, 24.684], [9.103, 2.454, 22.921], [3.822, 9.614, 17.096], [3.854, 8.027, 24.736], [7.354, 2.776, 24.739], [9.025, 10.49, 20.614], [0.369, 0.819, 21.007], [0.28, 6.685, 13.965], [9.106, 9.174, 24.312], [0.355, 8.026, 24.735], [0.356, 10.469, 24.686], [1.9, 9.782, 17.016], [9.032, 5.072, 20.584], [3.494, 2.971, 15.013], [1.455, 8.607, 19.761], [3.564, 3.749, 20.813], [7.261, 0.926, 21.11], [9.524, 8.598, 20.049], [0.354, 5.219, 24.684], [2.105, 3.924, 24.31], [0.159, 6.659, 15.989], [3.855, 6.233, 21.169], [8.887, 9.676, 17.147], [7.354, 10.467, 24.686], [3.944, 1.129, 21.095], [7.758, 3.658, 20.734], [9.106, 5.178, 22.726], [2.113, 3.666, 18.566], [2.106, 10.427, 22.729], [5.605, 5.178, 22.728], [5.605, 2.453, 22.923], [5.534, 1.25, 19.237], [5.605, 3.925, 24.311], [7.354, 6.589, 23.21], [9.098, 1.587, 19.414], [7.41, 1.138, 17.461], [5.597, 3.745, 19.363], [2.105, 2.453, 22.921], [0.019, 1.671, 17.292], [3.855, 2.777, 24.736], [3.854, 1.338, 23.212], [2.236, 5.106, 20.48], [7.355, 8.026, 24.738], [2.104, 5.178, 22.727], [2.105, 9.174, 24.311], [0.43, 3.905, 20.738], [3.956, 9.063, 21.262], [0.354, 6.588, 23.209], [5.606, 9.175, 24.312], [0.353, 1.338, 23.211], [2.104, 7.705, 22.919], [3.855, 10.468, 24.687], [3.971, 9.896, 18.991], [5.281, 6.565, 18.946], [3.871, 2.425, 19.382], [0.881, 3.354, 15.661], [7.354, 1.339, 23.212], [3.854, 6.589, 23.21], [5.412, 10.192, 20.572], [1.805, 5.791, 16.188], [0.303, 6.531, 20.543], [9.072, 5.42, 16.406], [4.109, 2.424, 17.24], [7.598, 3.685, 17.502], [4.264, 0.548, 15.617], [4.263, 5.181, 17.103], [0.208, 10.106, 16.458], [10.48, 2.156, 15.804], [2.143, 1.257, 19.296], [0.062, 7.319, 18.093], [2.784, 6.223, 18.82], [9.062, 2.572, 15.307], [4.462, 2.049, 15.754], [7.368, 9.809, 19.185], [7.47, 10.042, 17.633], [3.964, 7.635, 17.078], [0.352, 0.874, 15.057], [5.894, 2.463, 15.334], [4.082, 6.418, 18.004], [0.209, 7.776, 19.534], [6.258, 9.474, 16.959], [8.659, 4.814, 17.741], [9.816, 4.154, 18.522], [7.488, 2.392, 16.122], [0.049, 8.645, 15.292]]}, "structure_after_r2SCAN": {"cell_angstrom": [10.5, 10.5, 30.0], "elements": "O Si Si O O O Si O O O O Si O Si Si O Si Si O O O Si Si O O O O O O O O O Si O O O Si Si O O O Si O O O O Si O Si O Si O O O O Si O O Si Si O O Si Si O O Si O Si O O O Hf O O Hf O O Hf O O O Hf Hf Hf O O Hf O O Hf O O Hf O O O Hf O O O O O O Hf Hf O O O O O O O O O O O Hf Hf O O O O O O Hf Hf O O Hf O O Hf Hf Hf O O O O Hf O Hf Hf Hf O O O O O O O Ga P O O O O P O P O O O P P O P O Ga O", "tags": "11011110011110101111101110110111100101000000001100000110011111001001000012212211222112212211122211111112211121121222122111212212221122222111122111111111111111111111111111", "positions_angstrom": [[1.634, 2.674, 9.664], [1.581, 7.867, 9.458], [0.545, 3.571, 8.862], [0.718, 2.52, 12.122], [10.408, 4.594, 9.973], [8.508, 2.913, 11.886], [5.005, 2.704, 11.552], [4.433, 6.752, 5.275], [5.133, 9.379, 5.771], [8.587, 9.67, 10.619], [4.859, 5.483, 9.519], [9.789, 5.966, 10.582], [9.244, 0.648, 12.703], [8.955, 9.348, 6.911], [5.489, 10.3, 12.048], [5.259, 4.156, 5.331], [0.339, 8.338, 13.495], [8.477, 9.777, 12.243], [2.441, 8.902, 10.335], [5.204, 2.194, 9.988], [8.796, 5.932, 18.486], [8.358, 6.497, 8.165], [2.625, 9.695, 11.724], [6.095, 3.876, 11.976], [3.417, 3.114, 11.65], [4.256, 7.725, 7.712], [8.702, 5.423, 11.743], [0.439, 7.184, 10.492], [6.817, 6.023, 8.088], [5.336, 1.375, 12.447], [9.33, 8.601, 12.958], [6.896, 9.739, 12.676], [5.889, 0.845, 9.357], [9.848, 2.943, 7.887], [9.446, 10.3, 8.125], [4.106, 9.504, 12.416], [4.066, 5.213, 5.709], [2.067, 2.299, 11.196], [5.896, 3.523, 7.741], [5.955, 1.586, 5.816], [10.474, 4.151, 5.598], [6.244, 3.152, 6.195], [1.408, 8.662, 7.948], [2.59, 8.597, 5.708], [10.284, 9.016, 5.986], [8.441, 7.936, 7.485], [7.636, 4.176, 11.403], [9.869, 1.371, 10.25], [6.064, 0.06, 6.429], [7.864, 3.404, 6.008], [1.165, 8.214, 6.415], [2.559, 4.74, 5.261], [1.379, 4.453, 7.764], [7.475, 1.139, 9.235], [1.46, 9.174, 12.708], [1.242, 4.994, 6.213], [0.971, 6.608, 6.244], [2.478, 6.546, 9.23], [9.747, 1.902, 11.792], [8.851, 0.348, 9.514], [5.608, 10.176, 10.436], [7.296, 4.217, 9.82], [9.262, 3.897, 6.673], [3.867, 6.323, 8.502], [2.453, 0.743, 11.335], [5.434, 0.229, 7.929], [4.122, 8.143, 6.114], [8.721, 6.715, 9.668], [6.134, 4.733, 8.802], [9.126, 5.378, 7.315], [7.634, 10.082, 6.272], [3.843, 5.244, 7.308], [7.894, 2.55, 19.09], [6.4, 7.904, 22.614], [6.398, 10.628, 22.421], [3.376, 4.222, 16.229], [9.899, 7.904, 22.613], [8.151, 5.418, 24.375], [3.206, 10.334, 20.304], [8.167, 6.519, 20.828], [9.902, 10.627, 22.421], [1.149, 2.977, 24.425], [9.899, 4.125, 24.002], [6.436, 5.56, 20.26], [1.254, 2.591, 19.025], [4.648, 5.418, 24.376], [9.897, 2.653, 22.613], [4.534, 9.751, 16.796], [4.648, 8.226, 24.428], [8.149, 2.976, 24.431], [9.8, 10.694, 20.313], [1.151, 1.004, 20.702], [0.571, 6.765, 13.751], [9.901, 9.374, 24.004], [1.15, 8.226, 24.427], [1.15, 10.669, 24.378], [2.607, 9.857, 16.673], [9.807, 5.249, 20.288], [4.293, 3.113, 14.671], [2.233, 8.783, 19.453], [4.26, 3.897, 20.483], [8.04, 1.138, 20.813], [10.301, 8.808, 19.745], [1.148, 5.419, 24.376], [2.9, 4.124, 24.002], [0.836, 6.775, 15.754], [4.667, 6.403, 20.854], [9.642, 9.846, 16.987], [8.149, 10.667, 24.378], [4.708, 1.31, 20.782], [8.486, 3.882, 20.469], [9.901, 5.378, 22.418], [2.852, 3.828, 18.178], [2.9, 10.627, 22.421], [6.4, 5.378, 22.42], [6.4, 2.653, 22.615], [6.294, 1.44, 18.936], [6.4, 4.125, 24.002], [8.149, 6.789, 22.902], [9.86, 1.795, 19.132], [8.139, 1.276, 17.204], [6.345, 3.928, 19.084], [2.9, 2.652, 22.613], [0.769, 1.817, 17.006], [4.65, 2.977, 24.428], [4.649, 1.538, 22.904], [3.02, 5.309, 20.185], [8.15, 8.226, 24.43], [2.898, 5.378, 22.419], [2.9, 9.374, 24.003], [1.208, 4.098, 20.423], [4.735, 9.243, 20.943], [1.148, 6.788, 22.901], [6.4, 9.374, 24.004], [1.148, 1.538, 22.903], [2.899, 7.904, 22.611], [4.649, 10.668, 24.379], [4.715, 10.096, 18.672], [6.052, 6.714, 18.597], [4.623, 2.598, 19.046], [1.666, 3.422, 15.325], [8.148, 1.538, 22.904], [4.649, 6.789, 22.902], [6.185, 10.379, 20.267], [2.511, 5.925, 15.804], [1.064, 6.736, 20.273], [9.759, 5.556, 16.142], [4.881, 2.586, 16.911], [8.325, 3.804, 17.227], [4.971, 0.68, 15.332], [5.008, 5.332, 16.767], [0.901, 10.209, 16.185], [11.226, 2.261, 15.51], [2.903, 1.428, 18.97], [0.808, 7.457, 17.831], [3.556, 6.383, 18.498], [9.814, 2.721, 15.038], [5.223, 2.178, 15.44], [8.083, 9.976, 18.945], [8.2, 10.188, 17.388], [4.722, 7.784, 16.747], [1.04, 0.958, 14.773], [6.669, 2.525, 15.023], [4.846, 6.566, 17.667], [0.978, 7.965, 19.252], [7.022, 9.591, 16.69], [9.352, 4.955, 17.472], [10.538, 4.34, 18.245], [8.244, 2.498, 15.849], [0.529, 8.734, 15.105]]}, "run_times": ["melt and quench of 2 cells with the learned potential PET-MAD, 64 runs (170 atoms): 2,056 to 5,456 s each on 4 vCPUs (AMD EPYC, Intel Xeon).", "r²SCAN relaxation, 127 runs (170 atoms): 117 to 1,226 s each on 16 vCPUs (AMD EPYC, Intel Xeon).", "HSE06 single point, 4 runs (170 atoms): 515 to 1,251 s each on 16 vCPUs (AMD EPYC, Intel Xeon)."]}